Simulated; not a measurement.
{"formula": "CaF2", "space_group": "Pnma", "property": "point defect", "of": {"defect": "Li on Ca's site"}, "method": {"name": "HSE06 supercell at one k-point, with the atoms held where r²SCAN left them after a search in PBEsol, and corrected for its size", "program": "VASP 6.6.1, with our DFT code for the band gap and the permittivities, and pydefect 0.10.1 for the correction", "known_error": "Only two deep acceptors' levels were checked, which were 0.06 and 0.13 eV deeper than measured."}, "notes": ["Charges from +1 to −1 were calculated, in a supercell of 72 atoms whose images lie 9.8 Å apart. There, at one mean-value k-point, away from Γ, VASP relaxed ten defect structures with PBEsol, and then, with r²SCAN, the best at each charge that the defect held. A relaxation stops, often at its first step in the second functional, once it is predicted to gain under 4 meV more in the first or 8 meV in the second, and that gain is counted. One that runs out of steps may have up to 50 meV left. The size correction (after Kumagai and Oba) uses a static permittivity of 10.0 to 11.6 by axis.", "This Li has no valence electron left to give once the defect's charge is −1, so at +1 the further holes are on the host's atoms. Only the nearest neighbours are listed, so longer bonds may be left out.", "The remaining notes are on the crystal's structure and ground state.", "A real form can lie above another if it is made at high pressure or temperature. DFT can also misrank two forms, as r²SCAN puts rutile above anatase, and hcp Co above bcc.", "The gap of a halide in r²SCAN is typically 25 to 35% too narrow, by our tests."], "caution": "Some of these results are doubtful; see the notes after them.", "values": {"host_band_gap_eV": 10.02, "stable_charges": [1, 0, -1], "transition_levels": [{"charges": "+1/0", "above_valence_band_eV": 0.44, "below_conduction_band_eV": 9.58}, {"charges": "0/-1", "above_valence_band_eV": 1.16, "below_conduction_band_eV": 8.86}]}, "structure": {"cell": {"a": 5.927, "b": 3.563, "c": 6.972}, "sites": [["Ca", "4c", 0.2492, 0.25, 0.111], ["F", "4c", 0.3573, 0.25, 0.426], ["F", "4c", 0.479, 0.25, 0.8355]], "relaxed_in": "r²SCAN", "starting_structure": "a calculated one from the Materials Project"}, "ground_state": {"method": "r²SCAN", "program": "our DFT code", "energy_above_hull_meV_per_atom": 35, "magnetic_order": "none"}, "notes_on_the_results": {"notes": ["VASP then ran HSE06 on three of the defect's structures and on the perfect cell, with the atoms held. Those are the states that were stable in r²SCAN or might become so, and the hybrid hasn't tested any other charge. The valence-band top is the perfect cell's highest level, moved by r²SCAN's step from its k-point to the true top, and the gap of 10.0 eV is HSE06's by our DFT code.", "As the Fermi level rises through the gap, the defect's charge goes from +1 to 0, then −1. (+1/0) lies 0.44 eV above the valence-band top and 9.58 eV below the conduction-band bottom. (0/−1) lies 1.16 eV above the valence-band top and 8.86 eV below the conduction-band bottom.", "Counting from the valence-band top, the study from r²SCAN's energies, in the same gap, has (+1/0) at 0.59 eV; (0/−1) at 1.23 eV.", "At a charge of −1, it has 4 F at 1.87 to 2.06 Å, where Ca had 9 F at 2.29 to 2.73 Å (of which 5 F are now 3.05 to 3.27 Å away), and lies 0.8 Å off the site. At a charge of 0, with one unpaired electron and 97% of the atoms' spin on two F, it has 5 F at 1.89 to 2.32 Å, where Ca had 9 F at 2.29 to 2.73 Å (of which 4 F are now 2.67 to 3.21 Å away), and lies 0.7 Å off the site. At a charge of +1, it has 5 F at 1.86 to 2.09 Å, where Ca had 9 F at 2.29 to 2.73 Å (of which 4 F are now 2.77 to 3.31 Å away), and lies 0.8 Å off the site, and one F atom has moved 1.4 Å towards the defect's site, and two F have formed a bond of 1.60 Å.", "At a charge of +1, HSE06 leaves a force of 1.5 eV/Å, net of any in the perfect cell, on an atom, so that state might gain up to some tenths of an eV by relaxing.", "In the study in r²SCAN, the last hole at a charge of +1 is bound hardly more deeply, if at all, than one that traps itself in the perfect crystal, which gains 1.85 eV with its self-interaction avoided. So it may belong or pass to the host, and that charge may not be stable. HSE06 often makes so wide a gap too narrow, by a few tenths of an eV or, in the widest, by over 2 eV, so levels may lie further from one edge or both than is given, and one just inside the true gap may be missed.", "The remaining notes are on the crystal's structure and ground state.", "The crystal lies 35 meV per atom above another structure of this formula, a measured one (COD 2300449) in space group Fm-3m."]}, "run_times": {"this_property": ["Our DFT code, r²SCAN single point (12 atoms, 60 k-points): 6 s on 4 vCPUs (AMD EPYC).", "Our DFT code, HSE06 single point (12 atoms, 32 k-points): 14 s on 16 vCPUs (AMD EPYC).", "Our DFT code, r²SCAN single point with band energies (12 atoms, 160 k-points, bands at 4 k-points): 9 s on 4 vCPUs (AMD EPYC).", "Our DFT code, r²SCAN DFPT Γ-point phonons, permittivity and Born charges with their ground state (12 atoms, 60 k-points, further k-points of its own for the field's response): 15 s on 16 vCPUs (AMD EPYC).", "pydefect, finite-size charge corrections, 11 runs: 2 to 3 s each on 4 vCPUs, summing to 23 s.", "Its runs, timed or not, include those on the perfect crystal, and the semilocal search for the defect's structures."]}}